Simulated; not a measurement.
{"formula": "Sr4SeS3", "space_group": "C2/m", "property": "point defect", "of": {"defect": "La on Sr's site", "site": ["Sr", "4i", 0.1255, 0, 0.3804]}, "method": {"name": "HSE06 supercell at one k-point, with the atoms held where r²SCAN+rVV10 left them after a search in PBEsol, and corrected for its size", "program": "VASP 6.6.1, with our DFT code for the band gap and the permittivities, and pydefect 0.10.1 for the correction"}, "notes": ["Only the nearest neighbours are listed, so longer bonds may be left out.", "The remaining notes are on the crystal's structure and ground state.", "The gap in r²SCAN+rVV10 is typically 20 to 30% too narrow, by our tests."], "caution": "Some of these results are doubtful; see the notes after them.", "structure": {"cell": {"a": 14.241, "b": 4.293, "c": 7.44, "beta": 100.04}, "sites": [["Sr", "4i", 0.1255, 0, 0.3804], ["Sr", "4i", 0.3714, 0, 0.129], ["Se", "2a", 0, 0, 0], ["S", "2d", 0, 0.5, 0.5], ["S", "4i", 0.2514, 0, 0.7491]], "relaxed_in": "r²SCAN+rVV10", "starting_structure": "a calculated one from the Materials Project"}, "values": {"host_band_gap_eV": 3.27, "stable_charges": [1, 0], "transition_levels": [{"charges": "+1/0", "above_valence_band_eV": 3.22, "below_conduction_band_eV": 0.05, "kind": "shallow donor"}]}, "ground_state": {"method": "r²SCAN+rVV10", "program": "our DFT code", "energy_above_hull_meV_per_atom": 5, "magnetic_order": "none"}, "notes_on_the_results": {"notes": ["Charges from +1 to −3 were calculated, in a supercell of 48 atoms whose images lie 11.4 Å apart. There, at one mean-value k-point, away from Γ, VASP relaxed 21 defect structures with PBEsol, and then, with r²SCAN+rVV10, the best at each charge that the defect held. A relaxation stops, often at its first step in the second functional, once it is predicted to gain under 4 meV more in the first or 8 meV in the second, and that gain is counted. One that runs out of steps may have up to 50 meV left. The size correction (after Kumagai and Oba) uses a static permittivity of 10.3. Of two sites it is on the one that is lowest at a charge of +1, by 0.01 eV in PBEsol. Its other charges were started only there, and on another site its levels may differ.", "VASP then ran HSE06 on two of the defect's structures and on the perfect cell, with the atoms held. Those are the states that were stable in r²SCAN or might become so, with any other spin that lay lowest in PBEsol but that neither of the two could hold, and the hybrid hasn't tested any other charge. The valence-band top is the perfect cell's highest level, moved by r²SCAN's step from its k-point to the true top, and the gap of 3.3 eV is HSE06's by our DFT code.", "As the Fermi level rises through the gap, the defect's charge goes from +1 to 0. (+1/0) is shallow: no deeper state of its electron was found, and a hydrogen-like model with a calculated band mass of 0.41 free-electron masses binds it by roughly 0.052 eV. No negative state was found to be stable in the gap.", "Counting from the valence-band top, the study from r²SCAN+rVV10's energies, in the same gap, has (+1/0) shallow, about 0.052 eV from the conduction-band bottom by a hydrogen-like model.", "At a charge of +1, it has 5 S at 2.90 to 2.94 Å and 1 Se at 3.00 Å, where Sr had 5 S at 3.00 to 3.03 Å and 1 Se at 3.07 Å.", "Where La has a partly filled d or f shell, its levels are less sure, since its structures and spins come from semilocal functionals, and a hybrid too can misplace such a shell. At a charge of −1 the extra electrons spread widely from each of the search's usual starting structures that settled in PBEsol, whose conduction band lies too low. So four distorted starting structures were relaxed again at a k-point where that band lies 0.33 eV higher. None gave a settled structure with those electrons localised in the gap. A DX centre isn't ruled out.", "A shallow level's depth isn't the hybrid's own, since the model takes its mass and permittivity from the study in r²SCAN. HSE06 often makes so wide a gap too narrow, by a few tenths of an eV or, in the widest, by over 2 eV, so levels may lie further from one edge or both than is given, and one just inside the true gap may be missed."], "on_the_method": {"known_error": "Twenty donors' levels were 0.13 eV from measured ones on average, but the eight deeper than 0.1 eV were 0.3 off and the worst 1.2."}}, "run_times": {"this_property": ["Our DFT code, r²SCAN single point, 2 runs (8 atoms): 8 s (48 k-points) and 12 s (200 k-points) on 4 vCPUs (AMD EPYC).", "Our DFT code, r²SCAN single point with band energies, 3 runs (8 atoms, 48 k-points): from 8 s (bands at 15 k-points) to 19 s (bands at 97 k-points) on 4 vCPUs (AMD EPYC), summing to 37 s.", "Our DFT code, HSE06 single point (8 atoms, 48 k-points): 23 s on 16 vCPUs (AMD EPYC).", "Our DFT code, r²SCAN single point with band energies (8 atoms, 80 k-points, bands at 4 k-points): 8 s on 4 vCPUs (AMD EPYC 9R45).", "Our DFT code, r²SCAN DFPT Γ-point phonons, permittivity and Born charges with their ground state (8 atoms, 48 k-points, further k-points of its own for the field's response): 2.2 min on 4 vCPUs (Intel Xeon Platinum 8488C).", "pydefect, finite-size charge corrections, 28 runs: 1 to 3 s each on 4 vCPUs, summing to 57 s.", "Its runs, timed or not, include those on the perfect crystal, and the semilocal search for the defect's structures."]}}